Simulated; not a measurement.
{"formula": "Sr2MgSi2O7", "space_group": "P-42_1m", "property": "an insulator's quasiparticle gap, with spin–orbit coupling", "method": {"name": "G₀W₀ with spin–orbit coupling, starting from the crystal as relaxed in r²SCAN", "program": "dft", "run_in": "G₀W₀ with spin–orbit coupling", "as_run": ["G₀W₀ from r²SCAN, by the DFT code, on the structure that r²SCAN relaxed in the DFT code, with the screening's full dependence on frequency and without phonons. Each band edge is then moved as spin–orbit coupling moves it in r²SCAN."], "by_quantity": ["band gap, least direct gap: G₀W₀ from r²SCAN, plus r²SCAN's shift by spin–orbit coupling"], "in_general": "One step of many-body perturbation theory corrects the band edges, usually r²SCAN's. With elements beyond Ni, each then moves as spin–orbit coupling moves it in r²SCAN. Excitons and phonons are left out. On 23 heavy-atom crystals it missed measured gaps by 0.2 eV on average and 0.9 at worst, mostly too wide. Beyond those, CsF's was 0.8 too narrow. Copper's filled d levels make gaps about 1 eV too narrow, probably partly because our basis is incomplete. The DFT code calculates the quasiparticle levels, and r²SCAN's with and without the coupling. Our own scripts extrapolate the first in plane waves and k-points, interpolate them onto the crystal's denser bands, and add the coupling's effect.", "caveats": ["Leaving out phonons usually makes such a gap too wide, but G₀W₀ itself can fall short here, and the two errors then partly cancel: against measured gaps with the phonons' narrowing removed, G₀W₀ from r²SCAN was 0.3 eV too narrow in MgO and 0.9 in LiF.", "Those differ slightly, which adds to the error of any difference between the runs, and can by itself fail a check.", "No parameter was fitted to measurement, but r²SCAN is G₀W₀'s usual start here because it came nearest to measured gaps in tests, which may have included this crystal."]}, "notes": ["G₀W₀ from r²SCAN, by the DFT code, on the structure that r²SCAN relaxed in the DFT code, with the screening's full dependence on frequency and without phonons. Each band edge is then moved as spin–orbit coupling moves it in r²SCAN.", "Leaving out phonons usually makes such a gap too wide, but G₀W₀ itself can fall short here, and the two errors then partly cancel: against measured gaps with the phonons' narrowing removed, G₀W₀ from r²SCAN was 0.3 eV too narrow in MgO and 0.9 in LiF."], "values": {"band_gap_by_G₀W₀_plus_r²SCAN's_shift_by_spin–orbit_coupling_in_eV": 7.73, "least_direct_gap_by_G₀W₀_plus_r²SCAN's_shift_by_spin–orbit_coupling_in_eV": 8.06, "excess_of_the_least_direct_gap_over_the_band_gap_by_G₀W₀_plus_r²SCAN's_shift_by_spin–orbit_coupling_in_eV": 0.33}, "structure": {"cell": {"a": 8.013, "c": 5.163}, "sites": [["Sr", "4e", 0.1653, 0.6653, 0.492], ["Mg", "2a", 0, 0, 0], ["Si", "4e", 0.3613, 0.8613, 0.0561], ["O", "2c", 0, 0.5, 0.8369], ["O", "4e", 0.3601, 0.8601, 0.7454], ["O", "8f", 0.0794, 0.1899, 0.8019]], "relaxed_in": "r²SCAN", "starting_structure": "a measured one from the Crystallography Open Database"}, "notes_on_the_results": {"notes": ["Band gap in G₀W₀, with spin–orbit coupling: 7.73 eV, indirect, from Z to Γ. The least direct gap is 8.06 eV, at Γ. Without the coupling the band gap is 7.73 eV. The steps and the error that follow are of that gap.", "In r²SCAN, G₀W₀'s two edge states lie 5.26 eV apart. With bare exact exchange in place of r²SCAN's exchange and correlation they would lie 14.6 eV apart, so screening takes back 6.9 eV. The quasiparticles' weights Z are 0.80 at the top and 0.87 at the bottom.", "Convergence: 16 k-points, with the screening and the empty bands cut off at 100 eV, give an unconverged 7.12 eV. Extrapolating the mesh, from 8 and 16 points, changes that by −0.01 eV. Extrapolating the basis, by runs with harder PAW files and cutoffs of up to 260 eV on a coarser mesh, and by a remainder that is fitted to higher cutoffs in small cells, changes it by +0.62 eV. The numerical error is about ±0.10 eV, mostly from the basis."], "on_the_method": {"caveats": ["The numerical error is about ±0.10 eV, mostly from the basis."], "uncertainty_of_the_calculation": {"band gap": "0.1 eV"}}}, "run_times": {"this_calculation": ["G₀W₀@r²SCAN quasiparticle energies with their ground state, 3 runs (24 atoms, 833 bands, 100 eV screening cutoff): from 12 s (2 k-points) to 83 s (16 k-points) on 4 vCPUs (AMD EPYC), summing to 2.3 min.", "G₀W₀@r²SCAN quasiparticle energies with their ground state, 2 runs (24 atoms, 2 k-points): 92 s (890 bands, 105 eV screening cutoff) and 20 min (1,676 bands, 165 eV screening cutoff) on 4 vCPUs (AMD EPYC).", "G₀W₀@r²SCAN quasiparticle energies with their ground state (24 atoms, 2 k-points, 3,236 bands, 260 eV screening cutoff): 21 min on 16 vCPUs (Intel Xeon).", "r²SCAN single point with band energies (24 atoms, 24 k-points, bands at 2 k-points): 7 s on 4 vCPUs (AMD EPYC).", "r²SCAN+SOC single point with band energies (24 atoms, 24 k-points, with a search for the band edges over many further k-points): 21 s on 16 vCPUs (AMD EPYC).", "Together these used 7.3 vCPU-hours."]}}